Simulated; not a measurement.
{"formula": "C10H8ClMnN3O2", "space_group": "P-1", "property": "electric field gradients and quadrupole couplings", "method": {"name": "r²SCAN+rVV10", "program": "dft", "known_error": "In our tests on 74 crystals, none a known magnet or with a U, 83 quadrupole couplings lay typically 10% from the measured ones, but small ones can be far off, and in four salts with nearly degenerate d orbitals Fe's Mössbauer splittings were mostly 1.6 to 3 times too large."}, "notes": ["The gradients are for atoms at rest. Vzz is the tensor's principal value of largest size. A coupling is the size of eQVzz/h, for the isotope's tabulated quadrupole moment Q (Stone, IAEA, INDC(NDS)-0833, 2021). A site's number counts its element's sites in the structure's order.", "The gradients are those of the magnetic state, whose order, uneven filling of the orbitals or slight distortion can give a site a gradient or an asymmetry that the structure's symmetry forbids. Where it makes a site's atoms differ, the largest is given. An NQR line leaves out the hyperfine field of that order, which would split it.", "Our tests had no ²H, and no ¹⁴N in a molecule. Where water or a CH₃, NH₃ or NH₄ group turns, a measured coupling is an average, and can be far smaller.", "The remaining notes are on the crystal's structure and ground state.", "Without a U, the gap in r²SCAN+rVV10 of a compound with moments on an open d shell can be several times too narrow.", "r²SCAN+rVV10 can choose the wrong magnetic order, or give one to a crystal that really has none."], "caution": "Some of these results are doubtful; see the notes after them.", "structure": {"cell": {"a": 7.579, "b": 7.927, "c": 9.268, "alpha": 94.69, "beta": 105.12, "gamma": 99.72}, "sites": [["Mn", "2i", 0.1581, 0.0833, 0.176], ["C", "2i", 0.1128, 0.7172, 0.9602], ["C", "2i", 0.1365, 0.2859, 0.4849], ["C", "2i", 0.1641, 0.3209, 0.6391], ["C", "2i", 0.2331, 0.2029, 0.7308], ["C", "2i", 0.2439, 0.0304, 0.5103], ["C", "2i", 0.2739, 0.0556, 0.6659], ["C", "2i", 0.2763, 0.6752, 0.0771], ["C", "2i", 0.28, 0.8794, 0.4317], ["C", "2i", 0.334, 0.7277, 0.479], ["C", "2i", 0.3349, 0.6308, 0.3484], ["O", "2i", 0.0312, 0.612, 0.8479], ["O", "2i", 0.0749, 0.8691, 0.9807], ["N", "2i", 0.1753, 0.1445, 0.4206], ["N", "2i", 0.2514, 0.8742, 0.2823], ["N", "2i", 0.2832, 0.7221, 0.2333], ["H", "2i", 0.08, 0.3714, 0.4075], ["H", "2i", 0.1298, 0.4361, 0.6872], ["H", "2i", 0.2554, 0.2257, 0.8519], ["H", "2i", 0.275, 0.5375, 0.0615], ["H", "2i", 0.329, 0.9609, 0.7338], ["H", "2i", 0.3685, 0.6941, 0.592], ["H", "2i", 0.3666, 0.505, 0.3266], ["H", "2i", 0.4027, 0.744, 0.055], ["Cl", "2i", 0.42, 0.2585, 0.1398]], "relaxed_in": "r²SCAN+rVV10", "starting_structure": "a measured one from the Crystallography Open Database"}, "values": {"sites": {"Mn": {"Vzz_1e21_V_per_m2": -4.71, "asymmetry": 0.25, "isotope": "55Mn", "quadrupole_coupling_size_MHz": 37.6, "highest_NQR_line_MHz": 11.1}, "C1": {"Vzz_1e21_V_per_m2": 3.63, "asymmetry": 0.5}, "C2": {"Vzz_1e21_V_per_m2": 3.24, "asymmetry": 0.83}, "C3": {"Vzz_1e21_V_per_m2": 3.17, "asymmetry": 0.08}, "C4": {"Vzz_1e21_V_per_m2": 4.09, "asymmetry": 0.05}, "C5": {"Vzz_1e21_V_per_m2": 2.43, "asymmetry": 0.88}, "C6": {"Vzz_1e21_V_per_m2": 2.89, "asymmetry": 0.17}, "C7": {"Vzz_1e21_V_per_m2": 3.66, "asymmetry": 0.37}, "C8": {"Vzz_1e21_V_per_m2": -1.71, "asymmetry": 0.53}, "C9": {"Vzz_1e21_V_per_m2": 1.62, "asymmetry": 0.63}, "C10": {"Vzz_1e21_V_per_m2": -2.78, "asymmetry": 0.08}, "O1": {"Vzz_1e21_V_per_m2": -14.1, "asymmetry": 0.14, "isotope": "17O", "quadrupole_coupling_size_MHz": 8.71, "highest_NQR_line_MHz": 2.6}, "O2": {"Vzz_1e21_V_per_m2": 10.6, "asymmetry": 0.67, "isotope": "17O", "quadrupole_coupling_size_MHz": 6.57, "highest_NQR_line_MHz": 1.84}, "N1": {"Vzz_1e21_V_per_m2": -6.79, "asymmetry": 0.04, "isotope": "14N", "quadrupole_coupling_size_MHz": 3.36, "highest_NQR_line_MHz": 2.56}, "N2": {"Vzz_1e21_V_per_m2": 7.77, "asymmetry": 0.66, "isotope": "14N", "quadrupole_coupling_size_MHz": 3.84, "highest_NQR_line_MHz": 3.51}, "N3": {"Vzz_1e21_V_per_m2": -6.49, "asymmetry": 0.66, "isotope": "14N", "quadrupole_coupling_size_MHz": 3.21, "highest_NQR_line_MHz": 2.93}, "H1": {"Vzz_1e21_V_per_m2": 2.74, "asymmetry": 0.06, "isotope": "2H", "quadrupole_coupling_size_MHz": 0.189, "highest_NQR_line_MHz": 0.145}, "H2": {"Vzz_1e21_V_per_m2": 2.76, "asymmetry": 0.06, "isotope": "2H", "quadrupole_coupling_size_MHz": 0.191, "highest_NQR_line_MHz": 0.146}, "H3": {"Vzz_1e21_V_per_m2": 2.72, "asymmetry": 0.04, "isotope": "2H", "quadrupole_coupling_size_MHz": 0.188, "highest_NQR_line_MHz": 0.143}, "H4": {"Vzz_1e21_V_per_m2": 2.67, "asymmetry": 0.1, "isotope": "2H", "quadrupole_coupling_size_MHz": 0.184, "highest_NQR_line_MHz": 0.143}, "H5": {"Vzz_1e21_V_per_m2": 2.77, "asymmetry": 0.07, "isotope": "2H", "quadrupole_coupling_size_MHz": 0.191, "highest_NQR_line_MHz": 0.147}, "H6": {"Vzz_1e21_V_per_m2": 2.87, "asymmetry": 0.07, "isotope": "2H", "quadrupole_coupling_size_MHz": 0.198, "highest_NQR_line_MHz": 0.153}, "H7": {"Vzz_1e21_V_per_m2": 2.82, "asymmetry": 0.08, "isotope": "2H", "quadrupole_coupling_size_MHz": 0.195, "highest_NQR_line_MHz": 0.15}, "H8": {"Vzz_1e21_V_per_m2": 2.57, "asymmetry": 0.07, "isotope": "2H", "quadrupole_coupling_size_MHz": 0.177, "highest_NQR_line_MHz": 0.136}, "Cl": {"Vzz_1e21_V_per_m2": 6.05, "asymmetry": 0.08, "Vzz_axis": "towards a neighbouring Mn", "isotope": "35Cl", "quadrupole_coupling_size_MHz": 11.9, "highest_NQR_line_MHz": 5.98}}}, "ground_state": {"method": "r²SCAN+rVV10", "program": "dft", "energy_above_hull_meV_per_atom": 225, "magnetic_order": "antiferromagnetic"}, "notes_on_the_results": {"notes": ["By Löwdin's projections, Cl's p orbital along the axis of Vzz holds 1.83 electrons, and the two across it 1.92 each on average. These counts move charge from anions to cations, so they compare only between sites with like neighbours, and to about 0.03 electron. In our tests an imbalance of under 0.2 electron followed the gradient poorly.", "Where the asymmetry is near 1, Vzz's sign and axis say little.", "The remaining notes are on the crystal's structure and ground state.", "Its volume ends 6% smaller than in the measured structure from which it began. The calculation leaves out thermal and zero-point expansion."]}, "run_times": {"this_property": ["r²SCAN+rVV10 single point with electric field gradients (50 atoms, 80 k-points, spin-polarised): 70 s on 16 vCPUs (AMD EPYC).", "r²SCAN+rVV10 single point (50 atoms, 80 k-points, spin-polarised): 98 s on 16 vCPUs (AMD EPYC).", "Together these used 45 vCPU-minutes."]}}